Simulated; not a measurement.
{"formula": "AgCuIn2S4", "space_group": "I-42m", "property": "point defect", "of": {"defect": "Cu on In's site"}, "method": {"name": "r²SCAN supercell at one k-point, searched from several starting structures in PBEsol, corrected for its size, and set against HSE06's band edges", "program": "VASP 6.6.1, with our DFT code for the band edges and the permittivity, and pydefect 0.10.1 for the correction"}, "notes": ["Charges from +2 to −4 were calculated, in a supercell of 48 atoms whose images lie 10.6 Å apart. There, at one mean-value k-point, away from Γ, VASP relaxed 22 defect structures with PBEsol, and then, with r²SCAN, the best at each charge that the defect held. A relaxation stops, often at its first step in the second functional, once it is predicted to gain under 4 meV more in the first or 8 meV in the second, and that gain is counted. One that runs out of steps may have up to 50 meV left. The size correction (after Kumagai and Oba) uses a static permittivity of 9.9 to 11.2 by axis, from our DFT code's perturbation theory with r²SCAN. That functional gives this crystal a direct gap of only 0.31 eV, so the permittivity is a rough one, from a coarse k-mesh that avoids the points of high symmetry.", "Where Cu has a partly filled d or f shell, its levels are less sure, since r²SCAN misplaces such a shell.", "Each charge's spin was chosen at a k-point that splits degenerate levels, and in PBEsol unless another came close there, so a higher one may be the true one. Only the nearest neighbours are listed, so longer bonds may be left out.", "The remaining notes are on the crystal's structure and ground state.", "r²SCAN puts Cu's and Ag's filled d levels too high, so such a compound's gap is typically 0.6 to 1.1 eV too narrow, and can close."], "caution": "Some of these results are doubtful; see the notes after them.", "structure": {"cell": {"a": 5.681, "c": 11.296}, "sites": [["Ag", "2a", 0, 0, 0], ["Cu", "2b", 0, 0, 0.5], ["In", "4d", 0, 0.5, 0.25], ["S", "8i", 0.2316, 0.2316, 0.3803]], "relaxed_in": "r²SCAN", "starting_structure": "a calculated one from the Alexandria database"}, "values": {"host_band_gap_eV": 1.08, "stable_charges": null, "transition_levels": [{"charges": "0/-1", "above_valence_band_eV": null, "below_conduction_band_eV": null}], "formation_energy_with_fermi_level_at_valence_band_top_eV": {"0": null, "-1": null, "-2": 2.5}, "formation_energy_with_fermi_level_in_mid_gap_eV": null, "growth_for_these_energies": {"favours_the_defect": "most", "chemical_potentials_from_elements_at_0_K_eV": {"Cu": -0.65, "In": -1.92}, "in_equilibrium_with": ["the phases into which the crystal would decompose, in its place", "solid CuInS₂ from the Materials Project", "solid Cu₂InS₃ from Alexandria"]}, "opposite_growth": {"chemical_potentials_from_elements_at_0_K_eV": {"Cu": -0.26, "In": -0.93}, "in_equilibrium_with": ["the phases into which the crystal would decompose, in its place", "elemental Ag", "solid AgInS₂ from the Materials Project", "solid CuInS₂ from the Materials Project", "solid AgIn₅S₈ from the Materials Project"], "adds_to_formation_energy_eV": 0.6}, "unpaired_electrons": {"0": 2, "-1": 1}}, "ground_state": {"method": "r²SCAN", "program": "our DFT code", "energy_above_hull_meV_per_atom": 6, "magnetic_order": "none"}, "notes_on_the_results": {"notes": ["Aligned by the mean electrostatic potential, HSE06's valence-band top lies 0.63 eV below r²SCAN's, and its conduction-band bottom 0.13 eV above r²SCAN's, whose gap is 0.32 eV with the supercell's settings. Unless it is said below, a deep level stays put while those edges move, so its depth changes by that edge's shift.", "At a charge of 0 the hole has a wide orbital made of the band's own states, so that hole's energy is counted from the valence-band top, and moves with it from r²SCAN to HSE06.", "At a charge of −1, with one unpaired electron, it has 4 S at 2.32 Å, where In had 4 S at 2.49 Å. At a charge of 0, with two unpaired electrons and 46% of the atoms' spin on five Cu, it has 4 S at 2.29 to 2.32 Å, where In had 4 S at 2.49 Å.", "These energies put the crystal 6 meV per atom above its competing phases of other formulas, which is within the functional's error, so it is taken as level with them, which narrows the chemical potentials' range or fixes them.", "This method gives each carrier all of its band edge's move from r²SCAN to HSE06, or none of it, though a carrier may really take a part. Carriers that several atoms near the defect share are given none, which may leave the calculated state too low at a charge of +2, +1, 0 and −1. Carriers in a wide orbital are given all of it, which raises the calculated state by 1.3 eV at a charge of +2 and 1.3 eV at +1, and may be too much. So the energy at a charge of +2, +1, 0 or −1 turns on that, and isn't settled. That leaves the list of stable charges, the formation energy in mid-gap and the level (0/−1) unsettled.", "The closed shell at a charge of −2 didn't come out stable, but may be, since in r²SCAN the size correction and the valence-band top's move to HSE06's come to over two thirds of its level's height.", "These numbers aren't settled, and are only for information. In mid-gap the formation energy came out at 0.68 eV.", "With two or more holes, this defect may have a lower structure than the search found, since the atoms around it can then bond or move in more ways than were tried. So the values that this is likeliest to change aren't given, and the others are for the structures that were found."], "on_the_method": {"known_error": "This sort of defect wasn't checked systematically, but donors' levels deeper than 0.1 eV were 0.4 eV from measured ones on average, and anion vacancies' 0.6 eV; formation energies were 0.5 eV off for Schottky and Frenkel pairs, nearly all in halides, and a like calculation of neutral oxygen vacancies was 0.8 eV off."}}, "run_times": {"this_property": ["Our DFT code, r²SCAN single point (8 atoms, 75 k-points): 7 s on 4 vCPUs (AMD EPYC).", "Our DFT code, HSE06 single point (8 atoms, 75 k-points): 29 s on 16 vCPUs (AMD EPYC).", "Our DFT code, r²SCAN single point with band energies (8 atoms, 5×5×5 k-mesh, bands at 4 k-points): 8 s on 4 vCPUs (AMD EPYC).", "Our DFT code, r²SCAN DFPT permittivity and Born charges with their ground state (8 atoms, 75 k-points): 9.4 min on 4 vCPUs (AMD EPYC).", "Our DFT code, r²SCAN DFPT Γ-point phonons with their ground state (8 atoms, 75 k-points): 7.6 min on 16 vCPUs (AMD EPYC).", "pydefect, finite-size charge corrections, 27 runs: 1 to 5 s each on 4 vCPUs, summing to 58 s.", "Its runs, timed or not, include those on the perfect crystal, and any on an element, but not those behind its hull of competing phases."]}}